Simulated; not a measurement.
{"formula": "Pr2Re3B6", "space_group": "C2/c", "property": "orbital make-up of the electronic states", "method": {"name": "r²SCAN, with Löwdin's projections of the states", "program": "our DFT code", "known_error": "In our tests on 61 crystals, our DFT code and VASP agreed within 0.05 eV on a centre and 1 point on a share nine times in ten, but another choice of orbitals often changes a share by 10 to 60% of itself, and typically moves a centre by 0.1 eV, or by 0.3 for an early metal's d and 0.7 for a metal's p."}, "notes": ["Our DFT code projects the states on free atoms' orbitals, made orthogonal by Löwdin's method, and our own script averages over energy, so counts and shares are approximate.", "A shell's centre is the mean energy of the middle 80% of its filled states, over all its element's atoms, and its marks are the means around their 10% and 90% points. Its count includes its share of the bonds, so a formally empty shell has one too.", "Energies are from the Fermi level, and states are counted down to −12 eV, or −17 for Pr 5d and B 2p. A shell may have gaps between its marks, so its centre is a mean and needn't be a level. Weight in a distant band can pull a mark far out, and the centre too.", "Densities of states are of both spins, and are converged to about 5%, except beside narrow peaks and in dips. Those at the Fermi level are averaged over about 0.1 eV, so beside a steep edge they take in its tail.", "The rest of the states lies in shells that aren't named, such as most elements' outer s, or in no orbital, as between the atoms. Most metals' empty p shells aren't projected on, so their neighbours' counts and shares take in part of that weight.", "The d shell of Pr is wide enough to take in part of the neighbours' states, so its weight in the filled states and at the Fermi level can be too high.", "These states are calculated without spin–orbit coupling, which would split Re 5d.", "The remaining notes are on the crystal's structure and ground state.", "Pr is calculated as trivalent, with its 4f electrons held in the core, so their moment and levels are left out. Its PAW file is pslibrary's, regenerated with an added f projector that was set by agreement with VASP.", "The ground state's values with spin–orbit coupling are our DFT code's without it, plus the changes that VASP finds in r²SCAN, since our DFT code can't add it with our PAW files that hold 4f electrons in the core."], "structure": {"cell": {"a": 6.809, "b": 10.669, "c": 7.624, "beta": 91.01}, "sites": [["Pr", "8f", 0.2334, 0.1746, 0.1735], ["Re", "4e", 0, 0.917, 0.25], ["Re", "8f", 0.103, 0.4079, 0.4124], ["B", "8f", 0.1054, 0.045, 0.4673], ["B", "8f", 0.1289, 0.2132, 0.5204], ["B", "8f", 0.1965, 0.455, 0.1325]], "relaxed_in": "r²SCAN", "starting_structure": "a measured one from the Crystallography Open Database"}, "values": {"filled_shells": {"Pr 5d": {"electrons_per_atom": 2.2, "centre_eV": -3.09, "lower_mark_eV": -8.3, "upper_mark_eV": -0.6}, "Re 5d": {"electrons_per_atom": 5.8, "centre_eV": -3.2, "lower_mark_eV": -6.9, "upper_mark_eV": -0.6}, "B 2p": {"electrons_per_atom": 2.4, "centre_eV": -4.37, "lower_mark_eV": -8.7, "upper_mark_eV": -1.5}}, "states_at_the_fermi_level_per_eV_per_atom": 0.4, "mean_states_per_eV_per_atom_in_ranges_from_the_fermi_level": {"−1.5 to 0 eV": 0.42, "−0.3 to 0 eV": 0.5, "0 to 0.3 eV": 0.29, "0 to 1.5 eV": 0.29}, "shares_at_the_fermi_level_percent": {"Re 5d": 61, "B 2p": 17, "Pr 5d": 16, "the rest": 5}, "states_at_the_fermi_level_per_eV_per_atom_of_its_element": {"Pr 5d": 0.35, "Re 5d": 0.9, "B 2p": 0.13}}, "ground_state": {"method": "r²SCAN", "program": "our DFT code", "energy_above_hull_meV_per_atom": 8, "magnetic_order_without_4f_moments": "none"}, "notes_on_the_results": {"notes": ["Within 1.5 eV of the Fermi level the density of states, per eV and atom and averaged over about 0.1 eV, is highest (0.51) at −0.20 eV. Within 1.5 eV of the Fermi level it is lowest (0.22) at +0.40 eV."]}, "run_times": {"this_property": ["Our DFT code, r²SCAN single point with density of states (22 atoms, 180 k-points, 1,296-point k-mesh for the density of states): 96 s on 16 vCPUs (AMD EPYC)."]}}